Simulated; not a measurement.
{"title": "First ligand exchange, on β-Si₃N₄(0001) with 6.0 NH₂ and 6.0 NH per nm²: SiH₂(NMe₂)₂ binds at N–H and loses NMe₂ as HNMe₂", "sort": "first ligand exchange", "process": "Steps of this sort occur in a precursor's half-cycle of atomic layer deposition. These molecules and this surface are one of many combinations that were calculated for comparison, and need not be a working process.", "equation": "N–H* + SiH₂(NMe₂)₂ → N–SiH₂(NMe₂)* + HNMe₂", "notation": "A star marks what is bound to the surface. NMe₂ is dimethylamido.", "surface": "β-Si₃N₄(0001) with 6.0 NH₂ and 6.0 NH per nm²", "molecules": ["SiH₂(NMe₂)₂, bis(dimethylamino)silane", "HNMe₂, dimethylamine"], "series": [{"series": "on several surfaces: SiH₂(NMe₂)₂ binds at X–H and loses NMe₂ as HNMe₂", "what_changes": "the surface", "here": "β-Si₃N₄(0001) with 6.0 NH₂ and 6.0 NH per nm²"}, {"series": "on β-Si₃N₄(0001) with 6.0 NH₂ and 6.0 NH per nm²: SiH₂L₂ binds at N–H and loses L as HL", "what_changes": "the ligand L", "here": "NMe₂"}, {"series": "on β-Si₃N₄(0001) with 6.0 NH₂ and 6.0 NH per nm²: a precursor of Si binds at N–H and loses NMe₂ as HNMe₂", "what_changes": "the rest of the precursor", "here": "SiH₂(NMe₂)₂"}], "method": {"slab": "The slab was cut from the bulk crystal, with five atomic planes. Its lowest layers are held at the bulk's places, and their cut bonds are capped with H. Its top was annealed with the learned potential PET-MAD-S 1.6, and r²SCAN+rVV10 then chose among several forms. The cell has r²SCAN+rVV10's own lattice constants. The crystal's own narrow channels run straight through the slab, to its held back. For this record DFT relaxed all but the 60 held atoms of the slab's 159 (Si₄₅N₆₉H₄₅), in a periodic cell of 13.16 by 13.16 Å at 120° (1.50 nm²) that is 27.5 Å high. Any DFT that went into making the slab beforehand, as for its lattice constants, was done in our DFT code, another plane-wave PAW code.", "dft": "Plane-wave PAW DFT in VASP 6.6.1, with a cutoff of 500 eV, the Γ point alone, Gaussian smearing of 0.01 eV and a dipole correction. Each gas is one molecule in a box, at the same cutoff. The PAW datasets are VASP's C_GW_new, H_GW, N_GW_new and Si, whose projectors are applied in real space on slabs. Structures were converged on r²SCAN+rVV10's own forces, to 0.03 eV/Å unless a doubt says otherwise, by our optimiser, in which a learned potential only chooses the next point. Each energy is then a single point from a fresh start, with its total moment held at a whole number. Where a closed shell on a slab had orbitals that polarise easily, or a narrow gap, a start with opposed moments was tried too, and a triplet if that won, if the gap was narrow or, in r²SCAN+rVV10, if one atom had filled and empty levels close together. A molecule with a small gap was tried at other total moments. Other methods began from r²SCAN+rVV10's moments, and on a slab kept an open shell's total. The lowest state is given, and that search can miss a lower one. The values in HSE06-D3(BJ), rev-vdW-DF2 and RPBE are such single points on r²SCAN+rVV10's structures, and not those methods' own minima or saddles. RPBE has no dispersion term, so can put a state that dispersion binds, as it does a large adsorbed molecule, far too high. Short launches in RPBE start each run, seed its spins, and print the charges of r²SCAN+rVV10's orbitals, which they then hold still. Their energies and forces, of which VASP can warn, aren't used.", "search": "Paths were searched with the potential PET-MAD (PET-MAD-S 1.6, learned from r²SCAN without spin), with D3(BJ) added. From 8 choices of reacting atoms it relaxed 217 poses with the bonds half made, tried to climb from 32 of them to saddles, and drove the bonds from 20 other starts, and found 37 paths, repeats included. The choices were of these sorts: at an NH₂ bonded to one Si, with that group's own hydrogen; at an NH bonded to two Si, with that group's own hydrogen; at an NH₂ bonded to one Si, whose proton is passed on by an NH bonded to two Si; at an NH bonded to two Si, whose proton is passed on by an NH₂ bonded to one Si. A second learned potential made 167 further searches for saddles and relaxed 200 poses of the adsorbed gas. The path that is given began as the second potential's proposal. 7 of the lowest paths were then tried in DFT. The record gives one that runs downhill from the gas if there is one, and otherwise the lowest, preferring those without side reactions. Each saddle has a negative curvature in DFT, and was followed down on both sides. A lower path, or another reaction altogether, may exist. Any barrier between the gas and the path's start wasn't searched for in DFT.", "clusters": "A value “on a cluster” is the slab's in HSE06-D3(BJ), plus the named method's less HSE06-D3(BJ)'s on C4H19N3Si2, which is cut from each structure around the reacting atoms, with H on its 3 cut bonds. A gas is its own cluster. Those runs are PySCF's, all-electron and scalar-relativistic (X2C), with density fitting and no counterpoise correction. The functionals are in x2c-TZVPPall with added diffuse functions, and the VV10 and rVV10 terms are evaluated on densities that were converged without them. CCSD(T) is on restricted Hartree–Fock orbitals in x2c-TZVPPall, with a frozen core, and without the empty natural orbitals that MP2 and HSE06 hardly fill. MP2 adds those orbitals and the step to x2c-QZVPPall with diffuse functions, without extrapolating. Whatever the cluster leaves out, such as most of a molecule's binding by dispersion, stays the hybrid's. As a test of the cut, the change from r²SCAN+rVV10 to HSE06-D3(BJ) in the barrier differs by 0.06 eV between cluster and slab, or 5% of that value. In six other cases, ωB97M-V's values on a cluster lay a mean 0.07 eV (6%) from its values on the whole slab in our DFT code, mostly binding more, and 0.19 eV (25%) for one adsorption.", "zero_point_terms": "They are harmonic, from the vibrations of 17 atoms at and around the reacting bonds, with all the others held. Each is for r²SCAN+rVV10's own states, and needn't suit a method whose value is between others. None is given for a value whose free molecule isn't wholly among those atoms. DFT's are from central differences of 0.03 Å, which soften the turning of an X–H, so that a free H₂'s or HF's reads up to about 200i cm⁻¹. "}, "known_errors": ["This sort of step missed our check against measurements. Against 4 measured apparent activation energies, of silanes with silica's OH and of water with Al–CH₃, with zero-point terms added, r²SCAN+rVV10 was off by 0.27 eV on average (31% of their mean size), and too low in 2. On the same structures the error was 0.26 eV (30%) in HSE06-D3(BJ), 0.28 eV (33%) in rev-vdW-DF2, 0.48 eV (56%) in RPBE. Of 5 differences over 0.3 eV between those cases, r²SCAN+rVV10 had the right sign in 3, and was off by 0.45 eV (55%) on average. One reference was measured in supercritical CO₂, and one is our slope through two measured rates. No barrier of a metal precursor, or on a nitride, was checked. As a rough test of energies, one molecule's ligand exchanges in r²SCAN+rVV10 released this share of a whole cycle's measured heat, which includes the film's condensation: 72% for Al₂O₃. These checks, and any counts of repeated searches, are from calculations in our DFT code, another code. On our DFT code's structures for 81 cases, VASP's barriers and energies differed from that code's by a mean 0.016 eV in r²SCAN+rVV10 (1.4% of their mean size), by 0.009 eV or less in HSE06-D3(BJ) and RPBE (under 1%), and by 0.031 eV in rev-vdW-DF2 (3%). In the 38 quickest of 64 cases that were repeated whole, r²SCAN+rVV10's values differed by a median 0.013 eV (1%). But three of those searches ended with another path or site, and had values up to fourfold, or 1.5 eV, apart.", "In 97 random steps of this kind, searched with one potential, a second search with twice the tries found a path more than 0.1 eV lower, or one with no barrier, in 16, where barriers averaged 0.9 eV. Three slower ones hadn't ended, and neither search can find a mechanism that wasn't among its routes.", "In our DFT code, a finer k-mesh moved barriers and reaction energies by under 0.01 eV on average (under 1%), and by 0.17 eV at most.", "Energies are electronic ones, extrapolated to no smearing, with no zero-point, thermal or entropy terms and no spin–orbit coupling. They hold for this slab and coverage, and the slab's size wasn't varied for this case."], "doubts": ["Some of these results are doubtful; see the notes after them."], "reacting_bonds": {"site_and_mechanism": "at an NH₂ bonded to one Si, with that group's own hydrogen", "bonds_to_form": ["H137–N164", "Si160–N134"], "bonds_to_break": ["N134–H137"], "bonds_free_to_break_or_stay": ["Si160–N164"]}, "outcome": "One saddle was found on the path.", "values": [{"quantity": "barrier", "definition": "The energy of the saddle less that of the adsorbed complex. The path itself starts 0.46 eV above the latter, and no barrier between those two was calculated.", "eV": {"r²SCAN+rVV10": 1.15, "CCSD(T) on a cluster": 1.28, "HSE06-D3(BJ)": 1.13, "rev-vdW-DF2": 1.08, "RPBE": 1.39, "ωB97M-V on a cluster": 1.32}, "agreement": "The slab's 3 methods with dispersion span 0.07 eV, or 6% of r²SCAN+rVV10's value.", "zero_point_term_to_add_eV": {"r²SCAN+rVV10": -0.06}}, {"quantity": "saddle's energy from the gas", "definition": "The energy of the saddle less that of the reactants apart. It's negative where the saddle lies below the gas's level.", "eV": {"r²SCAN+rVV10": 0.6, "CCSD(T) on a cluster": 0.7, "HSE06-D3(BJ)": 0.53, "rev-vdW-DF2": 0.61, "RPBE": 1.85, "ωB97M-V on a cluster": 0.73}, "agreement": "The slab's 3 methods with dispersion agree on the sign, and span 0.08 eV, or 13% of r²SCAN+rVV10's value. RPBE, without dispersion, has the same sign as r²SCAN+rVV10."}, {"quantity": "reverse barrier", "definition": "The energy of the saddle less that of the path's end.", "eV": {"r²SCAN+rVV10": 1.2, "CCSD(T) on a cluster": 1.41, "HSE06-D3(BJ)": 1.25, "rev-vdW-DF2": 1.14, "RPBE": 1.55, "ωB97M-V on a cluster": 1.44}, "agreement": "The slab's 3 methods with dispersion span 0.11 eV, or 9% of r²SCAN+rVV10's value.", "zero_point_term_to_add_eV": {"r²SCAN+rVV10": -0.07}}, {"quantity": "largest rise", "definition": "Each method's own largest rise from one state to a later one, between the reactants and the products, among the states that it calculated. In r²SCAN+rVV10 it's from the adsorbed complex to the saddle.", "eV": {"r²SCAN+rVV10": 1.15, "CCSD(T) on a cluster": 1.28, "HSE06-D3(BJ)": 1.13, "rev-vdW-DF2": 1.08, "RPBE": 1.85, "ωB97M-V on a cluster": 1.32}, "agreement": "The slab's 3 methods with dispersion span 0.07 eV, or 6% of r²SCAN+rVV10's value.", "zero_point_term_to_add_eV": {"r²SCAN+rVV10": -0.06}}, {"quantity": "adsorption energy", "definition": "The energy of the adsorbed complex less that of the reactants apart. It's negative where the gas binds, before it reacts. Only places near the reacting sites were searched.", "eV": {"r²SCAN+rVV10": -0.56, "CCSD(T) on a cluster": -0.58, "HSE06-D3(BJ)": -0.59, "rev-vdW-DF2": -0.48, "RPBE": 0.46, "ωB97M-V on a cluster": -0.59}, "agreement": "The slab's 3 methods with dispersion agree on the sign, and span 0.11 eV, or 20% of r²SCAN+rVV10's value. RPBE, without dispersion, has the opposite sign to r²SCAN+rVV10."}, {"quantity": "reaction energy", "definition": "The energy of the products apart less that of the reactants apart. It's negative where the step releases energy. The surface after was relaxed from this path's end, and may not be in its lowest form.", "eV": {"r²SCAN+rVV10": -0.34, "CCSD(T) on a cluster": -0.47, "HSE06-D3(BJ)": -0.47, "rev-vdW-DF2": -0.31, "RPBE": 0.05, "ωB97M-V on a cluster": -0.45}, "agreement": "The slab's 3 methods with dispersion agree on the sign, and span 0.16 eV, or 47% of r²SCAN+rVV10's value. RPBE, without dispersion, has the opposite sign to r²SCAN+rVV10."}, {"quantity": "reaction energy to the lowest product found", "definition": "The same equation's energy, to the lowest product of a separate search over sites and conformers, which a learned potential proposed and DFT relaxed. No path to that product was calculated. This case's series take this value. Its route or site, before it relaxed: at an NH₂ bonded to one Si, whose proton is passed on by an NH bonded to two Si. In it N104 is bonded to H140, Si68 and Si91; N134 is bonded to H137, Si160 and Si86; H140 is bonded to N104; Si160 is bonded to H161, H162, N134 and N173.", "eV": {"r²SCAN+rVV10": -0.43, "HSE06-D3(BJ)": -0.52, "rev-vdW-DF2": -0.38, "RPBE": 0.06}, "agreement": "The slab's 3 methods with dispersion agree on the sign, and span 0.14 eV, or 33% of r²SCAN+rVV10's value. RPBE, without dispersion, has the opposite sign to r²SCAN+rVV10."}, {"quantity": "reaction energy before anything leaves", "definition": "The energy of the path's end less that of the reactants apart.", "eV": {"r²SCAN+rVV10": -0.61, "CCSD(T) on a cluster": -0.71, "HSE06-D3(BJ)": -0.72, "rev-vdW-DF2": -0.53, "RPBE": 0.3, "ωB97M-V on a cluster": -0.71}, "agreement": "The slab's 3 methods with dispersion agree on the sign, and span 0.19 eV, or 31% of r²SCAN+rVV10's value. RPBE, without dispersion, has the opposite sign to r²SCAN+rVV10."}, {"quantity": "desorption energy of what leaves", "definition": "The energy of the products apart less that of the path's end. It includes the surface's relaxation afterwards, and no barrier to it was searched for.", "eV": {"r²SCAN+rVV10": 0.26, "CCSD(T) on a cluster": 0.24, "HSE06-D3(BJ)": 0.25, "rev-vdW-DF2": 0.22, "RPBE": -0.25, "ωB97M-V on a cluster": 0.25}, "agreement": "The slab's 3 methods with dispersion agree on the sign, and span 0.04 eV, or 15% of r²SCAN+rVV10's value. RPBE, without dispersion, has the opposite sign to r²SCAN+rVV10.", "zero_point_term_to_add_eV": {"r²SCAN+rVV10": -0.02}}], "rate_constants": {"about": "log₁₀ of rates in s⁻¹ over one saddle at one site, by harmonic transition-state theory. Each takes its method's energies, and r²SCAN+rVV10's quantum vibrations of the atoms that the zero-point terms cover, with those under 50 cm⁻¹ raised to that. The spread is that of the methods with dispersion. It isn't the whole error, since tunnelling, other paths, anharmonic motion and the other atoms' entropy are left out. None is given where a barrier is too low for the theory, or from a molecule that the method binds by under 3kT. They haven't been checked against measurements, and aren't rates of growth or etching.", "tables": [{"of": "From the adsorbed complex over the saddle. The molecule can desorb instead, so this doesn't rank gases by how readily they react.", "rates": [{"celsius": 100, "log10_per_second": {"r²SCAN+rVV10": -3.1, "CCSD(T) on a cluster": -4.8, "HSE06-D3(BJ)": -2.8, "rev-vdW-DF2": -2.2, "RPBE": null, "ωB97M-V on a cluster": -5.3}, "spread_in_decades": 3.1}, {"celsius": 200, "log10_per_second": {"r²SCAN+rVV10": -0.1, "CCSD(T) on a cluster": -1.4, "HSE06-D3(BJ)": 0.2, "rev-vdW-DF2": 0.6, "RPBE": null, "ωB97M-V on a cluster": -1.8}, "spread_in_decades": 2.4}, {"celsius": 300, "log10_per_second": {"r²SCAN+rVV10": 1.9, "CCSD(T) on a cluster": 0.8, "HSE06-D3(BJ)": 2.1, "rev-vdW-DF2": 2.5, "RPBE": null, "ωB97M-V on a cluster": 0.4}, "spread_in_decades": 2.1}, {"celsius": 400, "log10_per_second": {"r²SCAN+rVV10": 3.2, "CCSD(T) on a cluster": 2.3, "HSE06-D3(BJ)": 3.4, "rev-vdW-DF2": 3.8, "RPBE": null, "ωB97M-V on a cluster": 2.0}, "spread_in_decades": 1.8}]}, {"of": "Backwards from the path's end over the saddle. The molecule can desorb instead, so this doesn't rank gases by how readily they react.", "rates": [{"celsius": 100, "log10_per_second": {"r²SCAN+rVV10": -4.5, "CCSD(T) on a cluster": -7.2, "HSE06-D3(BJ)": -5.2, "rev-vdW-DF2": -3.6, "RPBE": null, "ωB97M-V on a cluster": -7.6}, "spread_in_decades": 4.0}, {"celsius": 200, "log10_per_second": {"r²SCAN+rVV10": -1.3, "CCSD(T) on a cluster": -3.5, "HSE06-D3(BJ)": -1.9, "rev-vdW-DF2": -0.7, "RPBE": null, "ωB97M-V on a cluster": -3.8}, "spread_in_decades": 3.1}, {"celsius": 300, "log10_per_second": {"r²SCAN+rVV10": 0.7, "CCSD(T) on a cluster": -1.1, "HSE06-D3(BJ)": 0.3, "rev-vdW-DF2": 1.3, "RPBE": null, "ωB97M-V on a cluster": -1.3}, "spread_in_decades": 2.6}, {"celsius": 400, "log10_per_second": {"r²SCAN+rVV10": 2.2, "CCSD(T) on a cluster": 0.6, "HSE06-D3(BJ)": 1.8, "rev-vdW-DF2": 2.6, "RPBE": null, "ωB97M-V on a cluster": 0.4}, "spread_in_decades": 2.2}]}]}, "notes": ["HSE06-D3(BJ)'s exact exchange is on VASP's coarser grid (PRECFOCK = Fast). "], "states": {"about": "All of these are r²SCAN+rVV10's, unless a key names another method. An atom's number is its place in the cell, and a bonded neighbour is any atom within about 1.3 times the sum of the covalent radii, which at a saddle can be a mere contact. Energies count from the surface before the step, with any arriving gas far away. An imaginary wavenumber is from DFT's curvature along a direction that the optimiser's model gave, so its size is roughly a lower limit. Stiff vibrations are the harmonic ones above 1300 cm⁻¹, of the atoms around the reacting bonds alone. A slab's gap and edges are those of the whole thin slab at its k-points, surface states and underside included, so they aren't the material's own. Where a molecule has no bound empty level, its LUMO is a state of its box. The dipole is the whole cell's, and is positive where its positive end is on top. Bader's charges are from VASP's smooth valence density, in basins that critic2 found, and in tests lay up to 0.23 e from those of our DFT code (about 6% of Si's, and 10% of H's). ", "in_order": [{"state": "the surface before the step", "is": "a minimum", "lengths_Å": {"N134–H137": 1.01}, "stiff_vibrations_per_cm": [1526, 3502, 3602], "bonded_neighbours_Å": {"N134": "H140 1.01, H137 1.01, Si86 1.73", "H137": "N134 1.01"}, "bader_charges_e": {"N134": -1.65, "H137": 0.41}, "gap_eV": {"r²SCAN+rVV10": 3.7, "HSE06-D3(BJ)": 4.14}, "band_edges_from_the_vacuum_eV": {"r²SCAN+rVV10": {"highest_filled": -4.24, "lowest_empty": -0.54}, "HSE06-D3(BJ)": {"highest_filled": -4.87, "lowest_empty": -0.73}}, "dipole_e_Å": 0.75}, {"state": "the arriving gas", "is": "a molecule of SiC₄H₁₄N₂", "lengths_Å": {"Si160–N164": 1.71}, "bonded_neighbours_Å": {"Si160": "H162 1.49, H161 1.49, N173 1.71, N164 1.71", "N164": "C163 1.45, C165 1.45, Si160 1.71"}, "bader_charges_e": {"Si160": 2.86, "N164": -1.56}, "homo_lumo_gap_eV": {"r²SCAN+rVV10": 4.98, "HSE06-D3(BJ)": 5.34}}, {"state": "the adsorbed complex", "is": "a minimum off the path, the lowest that was found with the gas whole, which may lie at another site", "energy_eV": -0.56, "lengths_Å": {"Si160–N164": 1.72, "N164–H137": 2.33, "H171–H158": 2.0}, "bonded_neighbours_Å": {"H137": "N134 1.01", "H158": "N152 1.01", "Si160": "H162 1.48, H161 1.49, N173 1.71, N164 1.72", "N164": "C165 1.45, C163 1.45, Si160 1.72", "H171": "C165 1.10"}, "bader_charges_e": {"H137": 0.45, "H158": 0.43, "Si160": 2.86, "N164": -1.56, "H171": -0.01, "sum over the atoms from the gas": 0.0}, "gap_eV": {"r²SCAN+rVV10": 3.7, "HSE06-D3(BJ)": 4.15}, "dipole_e_Å": 0.56}, {"state": "the path's start", "is": "a minimum", "energy_eV": -0.1, "lengths_Å": {"H137–N164": 2.84, "Si160–N134": 2.01, "N134–H137": 1.02, "Si160–N164": 1.76}}, {"state": "the saddle", "is": "a saddle", "energy_eV": 0.6, "lengths_Å": {"H137–N164": 1.37, "Si160–N134": 1.86, "N134–H137": 1.27, "Si160–N164": 1.98}, "angles_deg": {"N134–H137–N164": 138, "Si160–N164–H137": 68, "H137–N134–Si160": 73, "N164–Si160–N134": 80}, "imaginary_wavenumber_per_cm": 1290, "bonded_neighbours_Å": {"N134": "H140 1.03, H137 1.27, Si86 1.75, Si160 1.86", "H137": "N134 1.27", "Si160": "H161 1.51, H162 1.52, N173 1.76, N134 1.86, N164 1.98", "N164": "C165 1.45, C163 1.46, Si160 1.98"}, "bader_charges_e": {"N134": -1.91, "H137": 0.47, "Si160": 2.86, "N164": -1.37}, "gap_eV": {"r²SCAN+rVV10": 3.86, "HSE06-D3(BJ)": 4.36}, "dipole_e_Å": 0.41}, {"state": "the path's end", "is": "a minimum", "energy_eV": -0.61, "lengths_Å": {"H137–N164": 1.02, "Si160–N134": 1.72, "N134–H137": 4.62, "Si160–N164": 3.51}, "bonded_neighbours_Å": {"N134": "H140 1.02, Si160 1.72, Si86 1.73", "H137": "N164 1.02", "Si160": "H162 1.48, H161 1.48, N134 1.72, N173 1.73", "N164": "H137 1.02, C165 1.45, C163 1.45"}, "bader_charges_e": {"N134": -2.04, "H137": 0.39, "Si160": 2.87, "N164": -1.15}, "gap_eV": {"r²SCAN+rVV10": 3.67, "HSE06-D3(BJ)": 4.12}, "dipole_e_Å": 0.64}, {"state": "the surface after the step", "is": "a minimum", "lengths_Å": {"Si160–N134": 1.71}, "stiff_vibrations_per_cm": [2182, 2194, 3297], "bonded_neighbours_Å": {"N134": "H140 1.03, Si160 1.71, Si86 1.72", "Si160": "H162 1.49, H161 1.49, N134 1.71, N173 1.72"}, "bader_charges_e": {"N134": -2.05, "Si160": 2.87}, "gap_eV": {"r²SCAN+rVV10": 3.81, "HSE06-D3(BJ)": 4.26}, "band_edges_from_the_vacuum_eV": {"r²SCAN+rVV10": {"highest_filled": -4.49, "lowest_empty": -0.68}, "HSE06-D3(BJ)": {"highest_filled": -5.1, "lowest_empty": -0.84}}, "dipole_e_Å": 0.55}, {"state": "the leaving gas", "is": "a molecule of C₂H₇N", "lengths_Å": {"H137–N164": 1.01}, "bonded_neighbours_Å": {"H137": "N164 1.01", "N164": "H137 1.01, C165 1.45, C163 1.45"}, "bader_charges_e": {"H137": 0.39, "N164": -1.14}, "homo_lumo_gap_eV": {"r²SCAN+rVV10": 5.13, "HSE06-D3(BJ)": 5.61}}]}, "structures": {"about": "Positions in Å of the reacting groups and the atoms that hold them, with the vacuum along +z. The slab is periodic in its plane, so two bonded atoms may be printed a cell apart. The minima and saddles are r²SCAN+rVV10's.", "the path's start": "Si86 1.54 9.84 12.98; N134 1.99 8.90 14.42; H137 3.01 8.84 14.46; H140 1.71 7.92 14.23; Si160 1.61 9.24 16.37; H161 1.87 7.74 16.49; H162 1.38 10.70 16.02; C163 4.02 8.65 17.75; N164 3.13 9.63 17.18; C165 3.50 10.97 17.58; H166 3.71 7.64 17.44; H167 5.05 8.81 17.41; H168 4.02 8.68 18.85; H169 2.81 11.70 17.16; H170 3.49 11.09 18.68; H171 4.53 11.22 17.26; C172 -0.58 7.82 17.46; N173 -0.05 9.06 16.93; C174 -0.90 10.18 17.27; H175 -1.56 7.58 17.02; H176 0.11 7.00 17.24; H177 -0.71 7.87 18.55; H178 -0.47 11.11 16.91; H179 -1.04 10.27 18.36; H180 -1.90 10.08 16.83", "the saddle": "Si86 1.51 9.82 13.02; N134 1.94 8.90 14.45; H137 3.01 9.11 15.10; H140 1.89 7.90 14.18; Si160 1.46 9.06 16.24; H161 1.54 7.57 16.52; H162 1.56 10.57 16.28; C163 4.10 7.83 16.64; N164 3.43 9.10 16.40; C165 4.08 10.18 17.11; H166 3.67 7.05 16.01; H167 5.17 7.90 16.39; H168 4.01 7.52 17.69; H169 3.47 11.08 17.07; H170 4.23 9.93 18.17; H171 5.07 10.42 16.69; C172 -0.86 7.93 17.39; N173 -0.17 9.11 16.89; C174 -0.91 10.32 17.17; H175 -1.84 7.80 16.92; H176 -0.27 7.04 17.20; H177 -1.03 8.01 18.47; H178 -0.31 11.19 16.92; H179 -1.17 10.38 18.24; H180 -1.85 10.37 16.60", "the path's end": "Si86 1.52 9.81 13.02; N134 1.99 8.95 14.44; H137 5.79 10.69 16.39; H140 1.92 7.94 14.27; Si160 1.79 9.39 16.09; H161 2.67 8.48 16.86; H162 2.11 10.83 16.24; C163 5.39 9.10 17.59; N164 5.04 10.38 16.98; C165 4.74 11.39 17.98; H166 5.51 8.34 16.82; H167 6.31 9.14 18.21; H168 4.57 8.78 18.24; H169 4.54 12.35 17.49; H170 3.84 11.10 18.53; H171 5.55 11.54 18.72; C172 -0.23 7.91 17.25; N173 0.24 9.21 16.82; C174 -0.66 10.30 17.16; H175 -1.15 7.60 16.72; H176 0.53 7.15 17.05; H177 -0.45 7.90 18.33; H178 -0.19 11.26 16.94; H179 -0.91 10.28 18.23; H180 -1.61 10.26 16.60"}, "notes_on_the_results": {"doubts": ["The path's start lies 0.46 eV above the adsorbed complex. No path up to it was converged, so a higher saddle may lie there. Or a much easier way may start from that complex."]}, "run_times": ["search for the step's paths with the learned potential PET-MAD and D3(BJ) (180 atoms): 10,519 s on 16 vCPUs (AMD EPYC).", "first guesses at the step's saddles with the learned potential PET-MAD and D3(BJ) (180 atoms): 759 s on 16 vCPUs (AMD EPYC).", "searches for saddles and their ends with a learned potential, and not DFT, 3 runs (180 atoms): 57 to 298 s each on one shared H100.", "relaxations with a learned potential, and not DFT, 2 runs (170 to 180 atoms): 27 to 65 s each on one shared H100.", "checks of the proposed structures with the learned potential PET-MAD and D3(BJ), 2 runs (180 atoms): 90 to 1,733 s each on 8 vCPUs (Intel Xeon).", "search for the lowest product with the learned potential PET-MAD and D3(BJ) (180 atoms): 760 s on 16 vCPUs (Intel Xeon).", "single points of a molecule or a capped cluster in HSE06-D3(BJ), ωB97M-V, r²SCAN+rVV10, in a triple-zeta basis, in PySCF, 7 runs (7 to 28 atoms): 25 to 216 s each on 8 vCPUs (AMD EPYC).", "CCSD(T) of a molecule or a capped cluster in a triple-zeta basis, with MP2 in a quadruple-zeta one, in PySCF, 3 runs (7 to 18 atoms): 16 to 203 s each on 8 vCPUs (AMD EPYC).", "CCSD(T) of a molecule or a capped cluster in a triple-zeta basis, with MP2 in a quadruple-zeta one, in PySCF, 4 runs (21 to 28 atoms): 237 to 1,240 s each on 16 vCPUs (AMD EPYC, Intel Xeon)."]}